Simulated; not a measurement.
{"formula": "Tl3AsSe3", "space_group": "R3m", "property": "the elastic constants, and the bulk, shear and Young's moduli, in a hybrid", "method": {"name": "small strains in a hybrid, starting from the crystal as relaxed in r²SCANh", "program": "dft", "run_in": "r²SCANh", "as_run": ["The DFT code strained the relaxed crystal in r²SCANh. Its stresses are corrected for a coarse k-mesh by runs of r²SCAN."], "in_general": "The crystal is strained slightly along each independent direction, in the hybrid that relaxed it and its own magnetic order. Each cell's atoms are relaxed on a coarse k-mesh, and r²SCAN's change of stress on a fine one corrects for that, except in a magnetic or correlated insulator, or where a strain nearly closes r²SCAN's gap. The moduli are Hill's means at 0 K. The DFT code relaxes the crystal and each strained cell's atoms, and gives the stresses. Our own scripts combine them and fit the constants."}, "notes": ["The DFT code strained the relaxed crystal in r²SCANh. Its stresses are corrected for a coarse k-mesh by runs of r²SCAN."], "values": {"bulk_modulus_in_GPa": 18, "shear_modulus_in_GPa": 6, "Young's_modulus_in_GPa": 15}, "structure": {"cell": {"a": 10.059, "c": 7.227}, "sites": [["Tl", "9b", 0.1315, 0.8685, 0], ["As", "3a", 0, 0, 0.5811], ["Se", "9b", 0.1238, 0.8762, 0.438]], "relaxed_in": "r²SCANh", "starting_structure": "a calculated one from the Materials Project"}, "notes_on_the_results": {"notes": ["Elastic constants in GPa (atoms relaxed under strains of about 1%, x along a and y in the plane of a and b): C₁₁ = 25.8, C₁₂ = 14.2, C₁₃ = 15.4, C₃₃ = 24.2, C₄₄ = 6.3, C₁₄ = 1.5.", "A polycrystal, by Hill's mean: bulk modulus 18.4 GPa, shear modulus 5.6 GPa, Young's modulus 15.1 GPa, Poisson's ratio 0.36.", "Held at the hybrid's lattice and not its own, and with its atoms relaxed, r²SCAN gives a bulk modulus of 18.5 GPa and a shear modulus of 5.3 GPa."]}, "run_times": {"this_calculation": ["r²SCAN relaxation in a fixed cell for the elastic constants (7 atoms, 100 k-points, 5 steps): 33 s on 4 vCPUs (AMD EPYC).", "r²SCAN relaxation in a fixed cell for the elastic constants, 4 runs (7 atoms, 100 k-points): from 27 s (7 steps) to 36 s (5 steps) on 16 vCPUs (AMD EPYC), summing to 2.1 min.", "r²SCANh relaxation in a fixed cell for the elastic constants, 4 runs (7 atoms, 3×3×3 k-mesh, 5 steps): 84 s to 3.0 min each on 16 vCPUs, summing to 8.5 min.", "r²SCAN single point for the elastic constants, 8 runs (7 atoms): from 10 s (3×3×3 k-mesh) to 21 s (100 k-points) on 4 vCPUs, summing to 1.9 min.", "Together these used 3.0 vCPU-hours."]}}